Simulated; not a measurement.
{"formula": "Mg2MoPt9", "space_group": "P4/mmm", "property": "magnetic moments under pressure", "method": {"name": "r²SCAN, from cells of slightly less and more volume with the shape and atoms relaxed, at 0 K", "program": "dft", "known_error": "In our tests of r²SCAN on three strongly magnetic metals, the net moment's fall with pressure was within 12% of the measured one in two of them, but three times too small in YFe₂, and in 29 crystals whose d ln m/d ln V was 1 or more, another meta-GGA found no magnetic order in half, and typically differed by a factor of two in the rest."}, "notes": ["The values leave out spin–orbit coupling."], "caution": "The crystal's structure or ground state is in some doubt; see the notes after the results.", "values": {"log_moment_slope_with_log_volume": null, "hydrostatic_bulk_modulus_GPa": 227}, "structure": {"cell": {"a": 3.929, "c": 11.79}, "sites": [["Mg", "2g", 0, 0, 0.338], ["Mo", "1a", 0, 0, 0], ["Pt", "1c", 0.5, 0.5, 0], ["Pt", "2e", 0, 0.5, 0.5], ["Pt", "2h", 0.5, 0.5, 0.3329], ["Pt", "4i", 0, 0.5, 0.163]], "relaxed_in": "r²SCAN", "starting_structure": "a calculated one from the Alexandria database"}, "ground_state": {"method": "r²SCAN", "program": "dft", "energy_above_hull_meV_per_atom": 0, "magnetic_order": "ferromagnetic", "kind_of_order_is_decided_in_this_method": false}, "notes_on_the_results": {"notes": ["With 2% less and more volume (steps of 0.02 in ln V), and the shape and atoms relaxed, in the same magnetic order, the pressure changes by +4.79 and −4.30 GPa, which is a bulk modulus of 227 GPa. Each 1% of volume changes a by 0.33% and c by 0.33%.", "The moments are too weak for a slope, at 0.044 μB per atom. From the squeezed cell to the stretched one, the integral of the spin density's size is 0.040, 0.044 and 0.048 μB per atom.", "The remaining notes are on the crystal's structure and ground state.", "The magnetic order is undecided, since the lowest states are too close to rank with confidence. DFT often gives a metal weak moments that the real one lacks, so this one's may not be real."]}, "run_times": {"this_property": ["r²SCAN relaxation in a fixed cell, 5 runs (12 atoms, 486 k-points, spin-polarised): from 24 s (1 step) to 75 s (4 steps) on 16 vCPUs (Intel Xeon), summing to 3.7 min."]}}